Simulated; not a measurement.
{"fragment": "CH3O", "formula": "CH3O", "face": "CsCl-type RuSi(110)", "about": "Part of a network of reactions for the thermal atomic layer deposition of RuSi on itself. The slab was cut from the crystal at rev-vdW-DF2's lattice (a = 2.931 Å), and is 6.3 Å thick, with its lowest 50% of atoms held and Ru and Si outermost. In rev-vdW-DF2 it had the lowest surface energy of 8 endings of 5 low-index faces that aren't polar, each in its smallest cell, at chemical potentials midway between those of the film's equilibria with its two neighbouring solids. In rev-vdW-DF2's tests of this slab with Cl, CO and an adatom, a finer k-mesh than the energies' moved an energy of adsorption by up to 0.03 eV (1.5%), a wider cell (where the site was the same) by 0.02 eV (1.1%), and more held layers by 0.04 eV (2.2%), where the percentages are of those energies' mean size. The film is taken to be this form of the crystal, though it may grow in another, or be amorphous.", "method": "Plane-wave PAW DFT. rev-vdW-DF2 made the structures and vibrations, from starts that learned potentials proposed, and r²SCAN+rVV10, optB88-vdW and RPBE are single points on those structures. optB88-vdW is close kin to rev-vdW-DF2, so their agreement shows little, and RPBE has no dispersion, so it binds large fragments too weakly. A star marks what is adsorbed. Each fragment is alone in its cell on a clean face, where a film that grows is crowded and rough. Energies are electronic, with no zero-point energy unless they say so. The slab is Ru32Si32, with its lowest 32 atoms held, in a cell of 0.97 nm² by 22.5 Å, with a dipole correction. Its k-mesh is 2×2 shifted for structures and 3×3 for energies, which are extrapolated from a Gaussian smearing of 0.2 eV. Each energy had a search for lower electronic states. rev-vdW-DF2's also tested for a magnet, and the other methods have spin only where it found one. Free molecules and solids were relaxed in rev-vdW-DF2 too, in cells and meshes of their own, and each method has one cutoff for them and the slab. Atoms count as bonded within 1.22 times the sum of their covalent radii plus 0.1 Å, and hollows of different stacking aren't told apart. Wavenumbers are with the slab held still, so by the reduced mass the stretch of a bond to one of its atoms is too low, by up to about half where that atom is much the lighter.", "search": "The learned potential PET-MAD relaxed 40 starts, which were made by docking it at random sites. It then tried 16 changes to the lowest. Another learned potential relaxed 96 more starts. DFT relaxed 5 of the proposed structures.", "known_errors": ["Against 9 binding energies of H, O and small molecules on Ru, Rh and Ir, derived from measurements, the mean absolute error was 0.33 eV (29% of the mean size) in rev-vdW-DF2, 0.49 (43%) in r²SCAN+rVV10, 0.33 (29%) in optB88-vdW and 0.29 (25%) in RPBE. In rev-vdW-DF2, all of them were too strong. RPBE's error is mostly that of NH₃ and two alkanes, which it binds too weakly or not at all. In rev-vdW-DF2, 7 differences between them of over 0.2 eV (0.61 on average) were 25% off, and 100% had the right sign. So rev-vdW-DF2 missed our pass mark (0.2 eV and 25%, with differences under 50% off and 85% right in sign). Trends between faces are barely tested. No measured case had a halogen, a precursor or a large ligand, or was on Mo or a compound.", "A random 75 early fragments were searched again, about three times as hard and from another seed. In rev-vdW-DF2 that found a state over 0.1 eV lower (3% of a mean formation energy) in 6 of them, by at most 0.8 eV. The larger ones among them had had about 50 to 65 starts on PET-MAD, where later ones have 112."], "first_starts_that_became_something_else_on_PET-MAD": {"HCHO* + H*": 3}, "formation_energy_eV": {"reaction": "CH4(g) + H2O(g) → CH3O* + 1.5 H2(g)", "rev-vdW-DF2": 0.63, "r²SCAN+rVV10": 0.73, "optB88-vdW": 0.4, "RPBE": 1.17, "range": "0.77 eV, 105% of their mean size (0.33 eV without RPBE)", "signs": "agree"}, "in_rev-vdW-DF2": {"bonded": "O to 1 Si", "bonds_to_the_slab_Å": {"O5–Si(s)": [1.67]}, "own_bonds_Å": {"C1–H2": 1.1, "C1–H3": 1.1, "C1–H4": 1.1, "C1–O5": 1.43}, "bader_charge_e": -0.81, "bader_charges_e": {"C1": 0.49, "H2": 0.01, "H3": 0.01, "H4": 0.03, "O5": -1.34}, "work_function_eV": {"clean": 5.14, "with_it": 4.93}, "largest_move_of_a_slab_atom_Å": 0.66, "poses_and_their_eV_above_it_on_the_structures_mesh": [["O to 1 Si", 0.0], ["O to 2 Ru and 1 Si", 0.08], ["O to 1 Si", 0.16]], "structure_Å": "C1 0.00 0.00 3.23; H2 -0.01 1.09 3.10; H3 -1.03 -0.38 3.09; H4 0.34 -0.24 4.25; O5 0.91 -0.62 2.32; Si(s) 0.80 -0.55 0.66"}, "run_times": ["a search for a fragment's poses with the learned potential PET-MAD (69 atoms): 172 s on 16 vCPUs (AMD EPYC).", "relaxations with a learned potential, and not DFT (69 atoms): 12 s on one shared H100.", "rev-vdW-DF2 relaxation of a slab, 6 runs (64 to 69 atoms): 22 to 129 s each on 16 vCPUs (AMD EPYC).", "rev-vdW-DF2 single point on a slab, with a search for lower electronic states, 4 runs (64 to 69 atoms): 13 to 247 s each on 16 vCPUs (AMD EPYC).", "r²SCAN+rVV10 single point on a slab, with a search for lower electronic states, 2 runs (64 to 69 atoms): 57 to 150 s each on 16 vCPUs (AMD EPYC).", "optB88-vdW single point on a slab, with a search for lower electronic states, 2 runs (64 to 69 atoms): 25 to 31 s each on 16 vCPUs (AMD EPYC).", "RPBE single point on a slab, with a search for lower electronic states, 2 runs (64 to 69 atoms): 15 to 33 s each on 16 vCPUs (AMD EPYC).", "rev-vdW-DF2 force constants of an adsorbate by finite differences in the DFT code (69 atoms): 398 s on 16 vCPUs (AMD EPYC)."]}